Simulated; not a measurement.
{"formula": "CaRhSn3", "space_group": "I4mm", "property": "Bader charges", "method": {"name": "r²SCAN, with Bader's analysis of the density", "program": "our DFT code", "known_error": "In our tests on over 100 crystals, our DFT code's and VASP's mean charges of an element differed by 0.01 e in the median, and by about 0.3 e at most, in perchlorates, where our DFT code's match a calculation with all the electrons."}, "notes": ["Sites are numbered by element in the order of the structure's list, and are given only where an element's atoms differ by 0.05 e or more.", "A Bader charge is not an oxidation state: in a salt it's usually smaller, and in an alloy it also counts how the atoms share the space.", "Our own script averages the atoms' charges, and gives any maximum of the density on a bond between two like atoms of a non-metal or metalloid to those atoms.", "Electrons between the atoms, as in an electride, count as an atom's unless the density has a maximum there.", "The values leave out spin–orbit coupling."], "structure": {"cell": {"a": 4.746, "c": 11.071}, "sites": [["Ca", "2a", 0, 0, 0], ["Rh", "2a", 0, 0, 0.3467], ["Sn", "2a", 0, 0, 0.574], ["Sn", "4b", 0, 0.5, 0.2495]], "relaxed_in": "r²SCAN", "starting_structure": "a calculated one from the Alexandria database"}, "values": {"mean_charges_e": {"Ca": 1.44, "Rh": -1.11, "Sn": -0.11}, "charges_of_unlike_sites_e": {"Sn1": -0.37, "Sn2": 0.02}, "mean_basin_volumes_Å3": {"Ca": 16.1, "Rh": 24.9, "Sn": 27.9}}, "ground_state": {"method": "r²SCAN", "program": "our DFT code", "energy_above_hull_meV_per_atom": 76, "magnetic_order": "none"}, "run_times": {"this_property": ["Our DFT code, r²SCAN single point with Bader charges (5 atoms, 864 k-points): 24 s on 4 vCPUs (AMD EPYC)."]}}